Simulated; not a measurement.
{"formula": "Ba6AuP2I3", "space_group": "C2/m", "property": "orbital make-up of the electronic states", "method": {"name": "r²SCAN+rVV10, with Löwdin's projections of the states", "program": "our DFT code", "known_error": "In our tests on 61 crystals, our DFT code and VASP agreed within 0.05 eV on a centre and 1 point on a share nine times in ten, but another choice of orbitals often changes a share by 10 to 60% of itself, and typically moves a centre by 0.1 eV, or by 0.3 for an early metal's d and 0.7 for a metal's p."}, "notes": ["Our DFT code projects the states on free atoms' orbitals, made orthogonal by Löwdin's method, and our own script averages over energy, so counts and shares are approximate.", "A shell's centre is the mean energy of the middle 80% of its filled states, over all its element's atoms, and its marks are the means around their 10% and 90% points. Its count includes its share of the bonds, so a formally empty shell has one too.", "Energies are from the Fermi level, and states are counted down to −12 eV, or −17 for Ba 5p, P 3p and I 5p. A shell may have gaps between its marks, so its centre is a mean and needn't be a level. Weight in a distant band can pull a mark far out, and the centre too.", "Densities of states are of both spins, and are converged to about 5%, except beside narrow peaks and in dips. Those at the Fermi level are averaged over about 0.1 eV, so beside a steep edge they take in its tail.", "The rest of the states lies in shells that aren't named, such as most elements' outer s, or in no orbital, as between the atoms. Most metals' empty p shells aren't projected on, so their neighbours' counts and shares take in part of that weight.", "The empty d shell of Ba is projected on for the shares, and not for the counts.", "The d shell of Ba is wide enough to take in part of the neighbours' states, so its weight at the Fermi level can be too high.", "These states are calculated without spin–orbit coupling, which would split Au 5d, Ba 5p and I 5p.", "The remaining notes are on the crystal's structure and ground state.", "The ground state's band edges weren't searched for again with spin–orbit coupling, so its gap with that may be too wide. The ground state's two gaps alone don't show whether spin–orbit coupling has inverted the bands."], "caution": "The crystal's structure or ground state is in some doubt; see the notes after the results.", "values": {"filled_shells": {"Ba 5p": {"electrons_per_atom": 6.0, "centre_eV": -14.4, "lower_mark_eV": -14.7, "upper_mark_eV": -14.1}, "Au 5d": {"electrons_per_atom": 9.8, "centre_eV": -4.76, "lower_mark_eV": -5.0, "upper_mark_eV": -4.6}, "P 3p": {"electrons_per_atom": 5.0, "centre_eV": -1.96, "lower_mark_eV": -2.4, "upper_mark_eV": -1.7}, "I 5p": {"electrons_per_atom": 5.7, "centre_eV": -5.02, "lower_mark_eV": -5.4, "upper_mark_eV": -4.5}}, "states_at_the_fermi_level_per_eV_per_atom": 0.095, "mean_states_per_eV_per_atom_in_ranges_from_the_fermi_level": {"−1.5 to 0 eV": 0.11, "−0.3 to 0 eV": 0.51, "0 to 0.3 eV": 0.33, "0 to 1.5 eV": 0.59}, "shares_at_the_fermi_level_percent": {"Ba 5d": 73, "P 3p": 5, "I 5p": 2, "Au 5d": 1, "the rest": 20}, "states_at_the_fermi_level_per_eV_per_atom_of_its_element": {"Ba 5d": 0.14, "Au 5d": 0.006, "P 3p": 0.026, "I 5p": 0.006}}, "structure": {"cell": {"a": 8.228, "b": 14.146, "c": 8.738, "beta": 108.43}, "sites": [["Ba", "4i", 0.2748, 0, 0.7925], ["Ba", "8j", 0.238, 0.1701, 0.2043], ["Au", "2a", 0, 0, 0], ["P", "4g", 0, 0.3332, 0], ["I", "2d", 0, 0.5, 0.5], ["I", "4h", 0, 0.1677, 0.5]], "relaxed_in": "r²SCAN+rVV10", "starting_structure": "a calculated one from the Alexandria database"}, "ground_state": {"method": "r²SCAN+rVV10", "program": "our DFT code", "energy_above_hull_meV_per_atom": 39, "magnetic_order": "antiferromagnetic"}, "notes_on_the_results": {"notes": ["Within 1.5 eV of the Fermi level the density of states, per eV and atom and averaged over about 0.1 eV, is highest (0.75) at +0.60 eV. Unaveraged, it is under 0.002, as in a gap or a very light band, from about −1.68 to −0.33 eV.", "The remaining notes are on the crystal's structure and ground state.", "Each spin is spread over several atoms or lies between them. The spin density's absolute value adds up to 1.92 μB per formula unit, and the moments within atomic spheres, without their signs, to 0.44. The state that counts as parallel spins has a net moment of 2.00 μB per formula unit. DFT often gives a metal weak moments that the real one lacks, so this one's may not be real.", "In its magnetic order, a distortion strains the crystal by up to 1.5% and shifts atoms by up to 0.07 Å, which is averaged out in the structure that is given.", "The ground state's bands, in r²SCAN+rVV10, touch or overlap only slightly, and that functional can close a real gap."]}, "run_times": {"this_property": ["Our DFT code, r²SCAN+rVV10 single point with density of states, 2 runs (24 atoms, 75 k-points, 360-point k-mesh for the density of states, spin-polarised): 7.9 to 18 min each on 16 vCPUs (Intel Xeon).", "Of these, the runs added for the analysis of the shells (methods run: r²SCAN+rVV10) used 2.1 vCPU-hours.", "Of these, the runs added for the analysis of the Fermi level (methods run: r²SCAN+rVV10) used 4.9 vCPU-hours.", "A calculation may also rest on runs that weren't added for it."]}}